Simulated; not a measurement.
{"formula": "CaSn(AsO4)2", "space_group": "C2/m", "property": "band gap", "method": {"name": "HSE06, without phonons or spin–orbit coupling, but for the values that name the coupling", "program": "dft"}, "notes": ["The change that spin–orbit coupling makes to the gap is from HSE06 made self-consistent with it.", "Coordinates of k are in the reciprocal axes of the conventional cell."], "structure": {"cell": {"a": 8.125, "b": 5.541, "c": 7.226, "beta": 91.38}, "sites": [["Ca", "2a", 0, 0, 0], ["Sn", "2c", 0, 0, 0.5], ["As", "4i", 0.3638, 0, 0.7288], ["O", "4i", 0.2466, 0, 0.5331], ["O", "4i", 0.2788, 0, 0.9328], ["O", "8j", 0.0157, 0.2465, 0.2842]], "relaxed_in": "r²SCAN", "starting_structure": "a calculated one, made by putting other elements into a structure from the Materials Project or the Crystallography Open Database and relaxing it with the learned potential PET-OMat"}, "values": {"band_gap_eV": 4.31, "gap_type": "indirect", "valence_top_at": "zone-boundary point k = (0, 0, 0.5)", "conduction_bottom_at": "Γ", "least_direct_gap_eV": 4.42, "least_direct_gap_at": "Γ", "band_gap_with_spin_orbit_eV": 4.32, "least_direct_gap_with_spin_orbit_eV": 4.42}, "ground_state": {"method": "r²SCAN", "program": "dft", "energy_above_hull_meV_per_atom": 36, "band_gap_eV": 3.18, "band_gap_with_spin_orbit_eV": 3.18, "magnetic_order": "none"}, "notes_on_the_results": {"on_the_method": {"known_error": "In our tests on crystals other than halides to which it gave 4 to 6 eV, HSE06 missed 14 measured band gaps by 0.4 eV on average, nearly always too narrow, and 28 edges of absorption by as much, either way."}}, "run_times": {"this_property": ["HSE06 single point with band energies (12 atoms, 32 k-points, bands at 2 k-points): 24 s on 16 vCPUs (AMD EPYC).", "HSE06 single point (12 atoms, 24 k-points): 8 s on 16 vCPUs (AMD EPYC).", "HSE06+SOC single point (12 atoms, 24 k-points): 59 s on 16 vCPUs (AMD EPYC).", "Together these used 24 vCPU-minutes."]}}